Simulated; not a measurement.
{"formula": "GeSiS4", "space_group": "I-4", "property": "band gap", "method": {"name": "HSE06, without phonons or spin–orbit coupling, but for the values that name the coupling", "program": "dft", "known_error": "In our tests on 150 semiconductors to which it gave 1 to 4 eV, HSE06 missed the measured gap by 0.3 eV on average, and was up to about 1 eV too narrow in ionic ones."}, "notes": ["HSE06's band edges were sought on its k-mesh, at points where the ground state's bands lie at or near their edges, and where its own levels pointed to a narrower gap. So a place that symmetry doesn't fix is usually taken from those bands, and is only rough.", "Coordinates of k are in the reciprocal axes of the conventional cell."], "values": {"band_gap_eV": 3.58, "gap_type": "indirect", "valence_top_at": "near k = (0.65, 0.01, 0)", "conduction_bottom_at": "zone-boundary point k = (0, 0, 1)", "least_direct_gap_eV": 3.8, "least_direct_gap_at": "near k = (0.13, 0, 1)", "band_gap_with_spin_orbit_eV": 3.58}, "structure": {"cell": {"a": 5.62, "c": 8.846}, "sites": [["Ge", "2a", 0, 0, 0], ["Si", "2c", 0, 0.5, 0.25], ["S", "8g", 0.2229, 0.2592, 0.1288]], "relaxed_in": "r²SCAN", "starting_structure": "a calculated one from the Alexandria database"}, "ground_state": {"method": "r²SCAN", "program": "dft", "energy_above_hull_meV_per_atom": 9, "band_gap_eV": 2.79, "magnetic_order": "none"}, "notes_on_the_results": {"notes": ["Spin–orbit coupling doesn't change the gap in r²SCAN on this structure, and so is taken not to change HSE06's."]}, "run_times": {"this_property": ["HSE06 single point with band energies (6 atoms, 4×4×4 k-mesh, bands at 2 k-points): 16 s on 16 vCPUs (Intel Xeon).", "r²SCAN+SOC single point with band energies (6 atoms, 4×4×4 k-mesh, with a search for the band edges): 30 s on 16 vCPUs (Intel Xeon).", "Together these used 12 vCPU-minutes.", "Of these, the runs added for a study of the band edges with spin–orbit coupling used 8.0 vCPU-minutes."]}}